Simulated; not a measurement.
{"film": "CoSi", "face": "CoSi(100)", "precursor": "CoCp(CO)2", "co_reactants": ["SiH4"], "abbreviations": {"CpH": "cyclopentadiene, C5H6", "Cp": "cyclopentadienyl, C5H5"}, "about": "A calculated cycle of thermal atomic layer deposition (ALD), in growth on one face of the film itself, so it says nothing of nucleation on another material. Its values are calculated, and use a measurement only where they say so. The precursor and the process may never have been tried, and volatility wasn't calculated. * marks an adsorbed species, (g) a gas and (s) a solid. Formulas show which atoms are joined, and no multiple bonds.", "caveat": "In rev-vdW-DF2's tests of this slab with Cl, CO and an adatom, a finer k-mesh than the energies' moved an energy of adsorption by up to 0.008 eV (0.5%), a wider cell (where the site was the same) by 0.005 eV (0.3%), and more held layers by 0.01 eV (0.7%), where the percentages are of those energies' mean size. The clean slab has no moment in rev-vdW-DF2, but r²SCAN+rVV10 has a magnetic state that is 20 meV an atom lower, which isn't used.", "series": ["Thermal ALD on CoSi(100) with SiH4, in which the metal's precursor changes", "Thermal ALD on CoSi(100) from CoCp(CO)2, in which the co-reactant changes", "Thermal ALD from CoCp(CO)2 and SiH4, in which the film or its face changes"], "conditions": "CoCp(CO)2 at 10 Pa for 2 s, then SiH4 at 100 Pa for 10 s, each followed by 5 s in vacuum.", "method": {"slab": "The slab was cut from the crystal at rev-vdW-DF2's lattice (a = 4.419 Å), and is 7.5 Å thick, with its lowest 50% of atoms held and Co and Si outermost. In rev-vdW-DF2 it had the lowest surface energy, by only 1 to 3%, of 29 endings of 6 low-index faces that aren't polar, each in its smallest cell, at chemical potentials midway between those of the film's equilibria with its two neighbouring solids.", "dft": "Plane-wave PAW DFT in our DFT code. Each adsorbed fragment and each step was calculated alone on a slab about 11 to 14 Å wide. Learned potentials proposed poses and paths, and rev-vdW-DF2 gave the structures and the adsorbates' harmonic vibrations. r²SCAN+rVV10, optB88-vdW and RPBE are single points on those. optB88-vdW is close kin to rev-vdW-DF2, so their agreement shows little. RPBE has no dispersion, and can leave a molecule unbound on those structures, which acts as a false barrier to its landing, so its kinetics means little for bulky precursors. r²SCAN+rVV10 would make this slab a magnet, so for states with a moment it ran without spin, and rev-vdW-DF2's change with spin was added. ", "network": "The steps were listed by rule: the loss of each ligand, the scissions of small fragments, chosen transfers of H and of ligands, and the ways to volatile products. A step outside that list may be faster. A metal complex or silane that any of our cycles doses is taken only in the pose in which it lands, even where a step makes it on the face. Some have a form that is lower by 0.2 to about 2 eV, so such a step can be far too slow. A larger ligand breaks down only by the one or two routes that a rough search with the learned potential PET-MAD found easiest, and takes H in one order. That choice matters: for one Ru precursor, adding other cycles' carbon fragments cut the growth 7 to 600 times, and the precursor's own deposition thousands of times.", "rates": "Harmonic transition-state theory, on the adsorbates' own modes less a saddle's lowest, with those under 50 cm⁻¹ raised to that, and ideal gases with their full entropy. There's no tunnelling, and equivalent paths count once. Diffusion and a molecule's landing in its adsorbed state are assumed to have no barrier. An atom joins or leaves a solid, with no barrier, as a bare adatom. On a flat face a lone one usually lies well above the solid, so the last ligand may leave more easily at a real step or island. A metal atom can also do so with one of the face's O, as at a kink, and in a further run with one halogen. Either can give etching, which may or may not be real. Where DFT's layers of a compound film's own elements, or of Al or Zn, gather into islands, atoms also pass straight between those and the solids, which can speed etching as well as growth, though a step's values are a lone adatom's. Other atoms first have to leave theirs.", "simulation": "Our own mean-field rate equations, with 15 sites a nm² and nothing fitted to measurements, ran from the clean face for up to 100 cycles. Residues can go on building up for thousands, so even a growth that isn't marked as still changing may later fall, or stop. By-products never return, one with a metal, Si or B but no C or H leaves no faster than its vapour pressure in that functional allows (where it isn't also a reactant, and the calculated solids and 100 Pa of O2 can make it up; RPBE's is often many powers of ten above the others', and can give false etching), and the face keeps its structure. In a cycle, residues stay on top and block the face, and a solid that their chemical potentials favour is only noted. The precursor was also run by itself, on the steps that all its cycles on this face share, and once more with its metal's carbides, nitrides, oxides and phosphides free to grow and one atomic layer of the film within reach. Any carbon of its own can also become graphite, with no barrier, in a third such run, and in no other. In those three its own O, and its N except on a nitride, are crowded as its other fragments are. No other solid has a surface of its own, so the model can miss the growth of an oxide that ends a real window. The cycles ended sooner only where they repeated exactly, or were very slow to integrate. Any others are marked as still changing if their deposit varied by over 5% plus 0.005 atoms a nm² in the last 30, unless they swing. A swing's mean can depend on the time steps. The metal and each calculated compound of the film's two elements can grow, with no barrier to nucleation or to mixing, though a bare metal atom reaches a compound only through its pure solid, and one atomic layer of the earlier film can react in each cycle, or in the whole of a reactant's run by itself. Many windows rest on that depth. Si or B that nothing takes up stays adsorbed, so its dose limits itself by assumption. Bare foreign adatoms that are under 1e-20 a site name no solid, unless the face also holds islands of them, or bare carbon chains.", "crowding": "A fragment's binding weakens as in DFT's layers of it, or of one with the same two or more atoms other than H, and steeply beyond the densest, which a small cell can make too sharp for a large ligand. Any other, and NH3, is raised by the layer's spreading pressure times its van der Waals footprint, and if it's volatile by at most its binding. Any attraction in DFT's layers is left out, unless single atoms gather into islands. A gas with a calculated vapour pressure counts as volatile above 1e-4 Pa, a sharp switch that can itself start or stop the growth. Only this cycle's own layers lend their curves, so another cycle on this face may crowd the same fragment differently. A molecule that may lie on top of the layer takes almost no room, so one that evaporates slowly can pile up past a layer. A metal complex's saddle is raised as its reactants are, and any other by the mean of its two sides. There are no hydrogen bonds between unlike species, so NH3 and H2O are hindered too much. In 5678 of our rev-vdW-DF2 calculations of a fragment or a saddle in a layer of another, made after this rule was chosen, the mean rise was 0.52 eV, and 0.80 eV by this rule, whose mean error was 0.50 eV (77% of the rises' mean size). 40% of those layers were of O, CO, Cl or F, and 75% on pure metals. A full layer can jam, since a step's products need their whole size in it, which can give a false lack of growth. Growth can be very sensitive to those sizes: making one residue 7% smaller cut one cycle's a hundredfold, and giving fragments that differ only in H their own sizes, in place of one, moved some onsets by over 200 K, in several functionals alike. The model also assumes that H crowds only H, that bare metal atoms crowd only each other, that a co-reactant's own O, N, halogen, Si, B, Al or Zn species crowd only each other (but for O beside a halide or oxide precursor), and that all the rest crowd each other. In DFT's layers those groups do crowd each other. The assumption stands in for a real layer's defects and for reactions on top of it, so the groups' amounts can add up to more than a real face holds. One further run has a single group. Where a layer was calculated in two cells, and its lone fragment binds more strongly in the wider one than in the narrower, that gain is left out, as is any smaller repulsion."}, "checks_against_measurements": ["This model missed our pass mark against published processes (70% of each outcome right, and temperatures within 50 K, better than guessing their median and 75% in order). So did an earlier version, whose cases guided its changes. It ran at its own doses, on flat faces, and is fitted to no case, but wasn't built blind to any. Growth counted, self-limited or not, at any temperature that the paper tried, unless one foreign solid stayed favoured. The figures are rev-vdW-DF2's. Its new cases are too few for a pass. Of 6 processes that grew the metal, it grew it in 3, but all of those are just old cases with one more dose. In 6 that grew an oxide or a nitride, it grew no metal, but nothing else either. For 7 precursors, its temperatures of decomposition were a mean 219 K from the published ones (42% of the absolute temperature; +162 K with its sign), or 120 K (23%; +40 K) if their carbon can become graphite, against 85 K for guessing their median. Many of the published ones are only upper bounds, and one is disputed. On the old cases, which are no test of the changes, it grew the metal in 19 of the 24 that did (RPBE in 4, and rev-vdW-DF2 in 2 if every adsorbate crowds every other), and wrongly in 3 of the 11 that didn't. It was off by 78 K (16%; +58 K) in 18 lowest reported temperatures of growth, against 47 K for guessing, and by 267 K (50%; +255 K) in 8 of decomposition, or 126 K (24%; +37 K) with graphite, against 86 K. Temperatures outside 50 to 650 °C count as those ends, and without graphite 9 of the 15 precursors didn't decompose below 650 °C. Most of the processes that grew the metal burn the ligands of Ru, Rh or Ir, and none confirms the model's growth from a chloride, or of a silicide or an aluminide.", "Against the tabulated enthalpies of 26 whole reactions of 12 precursors (halides, carbonyls and RuO₄), for each molecule of precursor, the mean absolute error was 1.57 eV (47% of the mean size) in rev-vdW-DF2, 1.59 (47%) in r²SCAN+rVV10, 1.94 (57%) in optB88-vdW and 1.76 (52%) in RPBE. Every one was too far uphill in every method, so the methods' spread doesn't show this error. VASP repeated three of them in all but RPBE, and was a further 0.05 to 0.36 eV uphill (2% to 13% of the error). In rev-vdW-DF2, 93 differences between them of over 0.3 eV (5.1 on average) were 15% off, and 95% had the right sign. So rev-vdW-DF2 missed our pass mark (0.5 eV and 15%). For 3 that burn two precursors' ligands, the mean absolute error was 5.53 eV (8.9% of the mean size) in rev-vdW-DF2, 4.46 (7.1%) in r²SCAN+rVV10, 5.67 (9.1%) in optB88-vdW and 4.88 (7.8%) in RPBE. So rev-vdW-DF2 missed our pass mark (the same).", "Against 15 barriers of small molecules on Ru, Rh, Ir and NiAl, derived from measurements (three are those of functionals that match molecular beams, one of them RPBE), the mean absolute error was 0.41 eV (46% of the mean size) in rev-vdW-DF2, 0.50 (55%) in r²SCAN+rVV10, 0.35 (39%) in optB88-vdW and 0.16 (18%) in RPBE. On average rev-vdW-DF2 put the 7 from the gas 0.56 eV (77%) too low, the 5 splittings on the surface 0.29 eV (31%) too low and the 3 recombinations 0.28 eV (22%) too high. In rev-vdW-DF2, 29 differences between them of over 0.2 eV (0.87 on average) were 58% off, and 86% had the right sign. So rev-vdW-DF2 missed our pass mark (0.2 eV and 25%, with differences under 50% off and 85% right in sign). RPBE met it. Trends between faces are barely tested. No measured case had a halogen, a precursor or a large ligand, or was on Mo or a silicide.", "Against 9 binding energies of H, O and small molecules on Ru, Rh and Ir, derived from measurements, the mean absolute error was 0.33 eV (29% of the mean size) in rev-vdW-DF2, 0.49 (43%) in r²SCAN+rVV10, 0.33 (29%) in optB88-vdW and 0.29 (25%) in RPBE. In rev-vdW-DF2, all of them were too strong. RPBE's error is mostly that of NH₃ and two alkanes, which it binds too weakly or not at all. In rev-vdW-DF2, 7 differences between them of over 0.2 eV (0.61 on average) were 25% off, and 100% had the right sign. So rev-vdW-DF2 missed our pass mark (0.2 eV and 25%, with differences under 50% off and 85% right in sign). Trends between faces are barely tested. No measured case had a halogen, a precursor or a large ligand, or was on Mo or a compound."], "this_network": {"fragments": 74, "steps": {"with a saddle": 97, "with no saddle on their lowest proposed path": 4, "with an estimated top": 2}, "layers": 16}, "how_steps_are_given": "Each functional's list is the reaction energy and the barrier (electronic, in eV), and log10 of the rate constant per second at 200, 300 and 400 °C. All are for the bare face, and count from reactants that lie apart, so crowding changes them. A rate is the constant times each reactant's coverage, and a landing's is for one site at its dose's pressure. The bonds and the prefactor are rev-vdW-DF2's, and the prefactor goes with the electronic barrier at 300 °C. The lists of fastest steps rank only scissions, chosen transfers and desorption, and not additions or most other reverse steps, which may be faster.", "cycle": {"simulation": "rev-vdW-DF2's at 400 °C", "outcome": "self-limited growth, off the film's composition, with solid SiC favoured", "its last cycle's balance for each Co atom, to two figures, without traces but with side reactions, which an endless supply of gas can make huge": "CoCp(CO)2(g) + 2 SiH4(g) → CoSi2(s) + 2.5 C2H2(g) + 2 CO(g) + 4 H2(g)", "route": "One closed route along that cycle's net flows, for one unit of CoSi2. Others run beside it, so its net reaction needn't be the balance.", "net": {"reaction": "CoCp(CO)2(g) + 2 SiH4(g) → CoSi2(s) + 5/2 C2H2(g) + 2 CO(g) + 4 H2(g)", "electronic energy, and free energy at 200, 300 and 400 °C with each gas at 1 bar, in eV": {"rev-vdW-DF2": [5.22, 1.23, 0.49, -0.26], "r²SCAN+rVV10": [5.57, 1.58, 0.84, 0.09], "optB88-vdW": [5.3, 1.32, 0.58, -0.17], "RPBE": [5.07, 1.08, 0.34, -0.4]}, "agreement": "The functionals agree on the sign at 300 °C, where they differ by up to 0.50 eV, or 89% of its mean size.", "by_other_methods": {"about": "Enthalpy at 298 K, partly from measurement. The gases and the solid's free atoms are in each method, in Gaussians, with rev-vdW-DF2's vibrations. The atoms condense by their elements' measured enthalpies of sublimation (CRC Handbook, 2000), and a compound forms from its elements in rev-vdW-DF2. It has no spin–orbit coupling, whose lowering of a heavy atom would put deposition further downhill. No rate or simulation uses it. Against the tabulated enthalpies of 12 reductions of gaseous halides and oxides by H₂, the mean absolute error was 0.46 eV (20% of the mean size) in ωB97M-V, 0.55 (23%) in ωB97M(2) and 0.35 (15%) in CCSD(T). So ωB97M-V missed our pass mark (0.5 eV and 15%). On the 26 reactions by which the slabs' methods were checked, the mean absolute error was 0.72 eV (21% of the mean size) in ωB97M-V, 0.85 (25%) in ωB97M(2) and 0.32 (9.4%) in CCSD(T). On the 3 that burn ligands, the mean absolute error was 1.68 eV (2.7% of the mean size) in ωB97M-V, 1.68 (2.7%) in ωB97M(2) and 0.32 (2.1%) in CCSD(T) (on the 1 that gave a value). No scored case had Rh or Ir. The double hybrid ωB97M(2) can break down on Ni and Co complexes: it gives 4.0 eV for Ni(CO)4 → Ni + 4 CO, over twice CCSD(T)'s 1.9. No scored case had Co.", "enthalpy_at_25_°C_eV": {"ωB97M-V": 2.93, "ωB97M(2)": 5.86}}}, "doses": [{"dose": "CoCp(CO)2", "sum": "CoCp(CO)2(g) + 1/2 C2* + 2 Si* → CoSi2(s) + 3/2 C2H2(g) + CHCHC* + 2 CO(g)", "steps": [{"step": "CoCp(CO)2(g) → CoCp(CO)2*", "rev-vdW-DF2": [-2.22, 0.0, 3.8, 3.7, 3.7], "r²SCAN+rVV10": [-2.5, 0.0, 3.8, 3.7, 3.7], "optB88-vdW": [-2.27, 0.0, 3.8, 3.7, 3.7], "RPBE": [-0.79, 0.0, 3.8, 3.7, 3.7]}, {"step": "CoCp(CO)2* → CoCp(CO)* + CO*", "rev-vdW-DF2": [-1.27, 0.24, 10.6, 10.9, 11.2], "r²SCAN+rVV10": [-1.41, 0.32, 9.7, 10.2, 10.6], "optB88-vdW": [-1.16, 0.36, 9.3, 9.9, 10.3], "RPBE": [-1.19, 0.53, 7.5, 8.4, 9.0], "bonds_at_the_saddle": "Co–C 2.40 Å", "log10_prefactor": 13.1}, {"step": "CoCp(CO)* → Co(Cp)* + CO*", "rev-vdW-DF2": [-0.64, 0.2, 10.7, 11.0, 11.3], "r²SCAN+rVV10": [-0.68, 0.31, 9.5, 10.0, 10.4], "optB88-vdW": [-0.66, 0.2, 10.6, 11.0, 11.3], "RPBE": [-0.76, 0.36, 8.9, 9.6, 10.1], "bonds_at_the_saddle": "Co–C 2.27 Å", "log10_prefactor": 12.8}, {"step": "Co(Cp)* → Co(cyclo[CCHCHCHCH])* + H*", "rev-vdW-DF2": [0.63, 0.87, 4.4, 5.8, 6.8], "r²SCAN+rVV10": [0.63, 0.87, 4.5, 5.9, 6.9], "optB88-vdW": [0.67, 0.96, 3.6, 5.1, 6.2], "RPBE": [0.76, 1.04, 2.7, 4.4, 5.6], "bonds_at_the_saddle": "C–H 1.75 Å", "log10_prefactor": 13.5}, {"step": "Co(cyclo[CCHCHCHCH])* → Co* + cyclo[CCHCHCHCH]*", "note": "Its lowest proposed path had no saddle. Any further barrier is the height of a pose on that path over the lowest one.", "rev-vdW-DF2": [1.32, 2.02, -6.6, -2.8, -0.1], "r²SCAN+rVV10": [1.53, 2.31, -9.6, -5.3, -2.3], "optB88-vdW": [1.29, 1.92, -5.5, -1.9, 0.6], "RPBE": [1.28, 1.76, -3.8, -0.5, 1.9], "log10_prefactor": 15.0}, {"step": "cyclo[CCHCHCHCH]* → cyclo[CCCHCHCH]* + H*", "rev-vdW-DF2": [0.58, 0.73, 7.0, 8.0, 8.8], "r²SCAN+rVV10": [0.56, 0.69, 7.5, 8.4, 9.1], "optB88-vdW": [0.7, 0.89, 5.3, 6.6, 7.6], "RPBE": [0.79, 1.02, 3.9, 5.5, 6.6], "bonds_at_the_saddle": "C–H 1.80 Å", "log10_prefactor": 14.5}, {"step": "cyclo[CCCHCHCH]* → CHCHCCCH*", "rev-vdW-DF2": [0.08, 1.25, 0.6, 2.8, 4.4], "r²SCAN+rVV10": [0.0, 1.3, 0.1, 2.4, 4.0], "optB88-vdW": [0.1, 1.31, 0.0, 2.4, 4.0], "RPBE": [0.04, 1.34, -0.3, 2.1, 3.8], "bonds_at_the_saddle": "C–C 2.25 Å", "log10_prefactor": 13.9}, {"step": "CHCHCCCH* → CHCHC* + CHC*", "rev-vdW-DF2": [0.75, 1.19, 1.1, 3.3, 4.8], "r²SCAN+rVV10": [0.73, 1.21, 0.9, 3.1, 4.7], "optB88-vdW": [0.63, 1.11, 2.0, 4.0, 5.4], "RPBE": [0.61, 1.19, 1.1, 3.3, 4.8], "bonds_at_the_saddle": "C–C 2.17 Å", "log10_prefactor": 13.8}, {"step": "C2* + H* → CHC*", "times": "1/2", "rev-vdW-DF2": [-0.45, 0.38, 9.4, 10.1, 10.6], "r²SCAN+rVV10": [-0.34, 0.38, 9.4, 10.1, 10.6], "optB88-vdW": [-0.58, 0.42, 9.0, 9.8, 10.3], "RPBE": [-0.64, 0.43, 8.8, 9.6, 10.2], "bonds_at_the_saddle": "C–H 1.66 Å", "log10_prefactor": 13.4}, {"step": "CHC* + H* → C2H2*", "times": "3/2", "rev-vdW-DF2": [-0.6, 0.18, 10.6, 10.9, 11.1], "r²SCAN+rVV10": [-0.57, 0.17, 10.8, 11.1, 11.3], "optB88-vdW": [-0.53, 0.3, 9.3, 9.9, 10.3], "RPBE": [-0.45, 0.52, 7.1, 8.0, 8.7], "bonds_at_the_saddle": "C–H 1.78 Å", "log10_prefactor": 12.5}, {"step": "C2H2* → C2H2(g)", "times": "3/2", "rev-vdW-DF2": [2.07, 2.07, -4.1, -0.4, 2.2], "r²SCAN+rVV10": [2.26, 2.26, -6.2, -2.1, 0.7], "optB88-vdW": [1.93, 1.93, -2.7, 0.8, 3.2], "RPBE": [1.34, 1.34, 3.7, 6.0, 7.7], "log10_prefactor": 17.8}, {"step": "CO* → CO(g)", "times": "2", "rev-vdW-DF2": [2.08, 2.08, -5.6, -1.9, 0.6], "r²SCAN+rVV10": [2.26, 2.26, -7.5, -3.5, -0.7], "optB88-vdW": [2.04, 2.04, -5.2, -1.6, 0.9], "RPBE": [1.72, 1.72, -1.7, 1.3, 3.4], "log10_prefactor": 16.4}, {"step": "Co* → Co(s)", "note": "r²SCAN+rVV10's energy is left out, since the adatom's borrowed change with spin wouldn't cancel against the solid's own. That functional's simulation still uses it.", "reaction_energy_eV": {"rev-vdW-DF2": -1.12, "optB88-vdW": -1.08, "RPBE": -0.96}}, {"step": "1/2 Co(s) + Si* → 1/2 CoSi2(s)", "times": "2", "reaction_energy_eV": {"rev-vdW-DF2": -0.59, "r²SCAN+rVV10": -0.55, "optB88-vdW": -0.58, "RPBE": -0.57}}]}, {"dose": "SiH4", "sum": "CHCHC* + 2 SiH4(g) → C2H2(g) + 4 H2(g) + 1/2 C2* + 2 Si*", "steps": [{"step": "SiH4(g) → SiH4*", "times": "2", "rev-vdW-DF2": [-1.07, 0.0, 5.2, 5.1, 5.1], "r²SCAN+rVV10": [-1.32, 0.0, 5.2, 5.1, 5.1], "optB88-vdW": [-0.95, 0.0, 5.2, 5.1, 5.1], "RPBE": [-0.51, 0.0, 5.2, 5.1, 5.1]}, {"step": "SiH4* → SiH3* + H*, with no saddle by assumption", "times": "2", "note": "Many starts of SiH4* fell apart as they relaxed on the learned potential PET-MAD, so the simulation lets it split and rejoin with no saddle, beside any path that has one. DFT didn't test that.", "reaction_energy_eV": {"rev-vdW-DF2": -0.36, "r²SCAN+rVV10": -0.41, "optB88-vdW": -0.27, "RPBE": -0.25}}, {"step": "SiH3* → SiH2* + H*", "times": "2", "rev-vdW-DF2": [0.04, 0.2, 11.6, 11.9, 12.1], "r²SCAN+rVV10": [-0.02, 0.16, 12.1, 12.3, 12.5], "optB88-vdW": [0.09, 0.25, 11.1, 11.5, 11.8], "RPBE": [0.06, 0.18, 11.8, 12.1, 12.3], "bonds_at_the_saddle": "Si–H 2.28 Å", "log10_prefactor": 13.7}, {"step": "SiH2* → SiH* + H*", "times": "2", "rev-vdW-DF2": [0.24, 0.24, 11.4, 11.8, 12.0], "r²SCAN+rVV10": [0.4, 0.4, 9.8, 10.5, 11.0], "optB88-vdW": [0.25, 0.25, 11.4, 11.8, 12.0], "RPBE": [0.24, 0.24, 11.3, 11.7, 11.9], "bonds_at_the_saddle": "Si–H 2.51 Å", "log10_prefactor": 13.9}, {"step": "SiH* → Si* + H*", "times": "2", "rev-vdW-DF2": [-0.04, 0.01, 12.9, 12.9, 13.0], "r²SCAN+rVV10": [-0.05, 0.0, 13.0, 13.1, 13.1], "optB88-vdW": [-0.04, 0.03, 12.7, 12.8, 12.8], "RPBE": [-0.05, 0.02, 12.9, 12.9, 13.0], "bonds_at_the_saddle": "Si–H 2.17 Å", "log10_prefactor": 13.1}, {"step": "CHCHC* → CHC* + CH*", "rev-vdW-DF2": [0.82, 1.8, -5.2, -1.9, 0.4], "r²SCAN+rVV10": [0.73, 1.83, -5.5, -2.2, 0.2], "optB88-vdW": [0.71, 1.74, -4.5, -1.4, 0.9], "RPBE": [0.78, 1.8, -5.1, -1.9, 0.4], "bonds_at_the_saddle": "C–C 1.90 Å", "log10_prefactor": 13.9}, {"step": "CHCHC* + CH* → CHCHCHC*", "times": "1/2", "rev-vdW-DF2": [-0.61, 0.88, 3.7, 5.3, 6.5], "r²SCAN+rVV10": [-0.52, 1.01, 2.3, 4.2, 5.5], "optB88-vdW": [-0.63, 0.82, 4.3, 5.9, 6.9], "RPBE": [-0.5, 0.95, 2.9, 4.7, 6.0], "bonds_at_the_saddle": "C–C 2.04 Å", "log10_prefactor": 13.1}, {"step": "CHCHCHC* + CH* → CHCHCHCCH*", "times": "1/2", "rev-vdW-DF2": [0.15, 1.43, -1.4, 1.3, 3.2], "r²SCAN+rVV10": [0.32, 1.68, -4.0, -0.9, 1.3], "optB88-vdW": [0.19, 1.47, -1.7, 1.0, 2.9], "RPBE": [0.05, 1.24, 0.7, 3.0, 4.6], "bonds_at_the_saddle": "C–C 2.10 Å", "log10_prefactor": 13.9}, {"step": "CHC* → C2* + H*", "times": "1/2", "rev-vdW-DF2": [0.45, 0.83, 5.3, 6.6, 7.5], "r²SCAN+rVV10": [0.34, 0.72, 6.4, 7.6, 8.4], "optB88-vdW": [0.58, 1.0, 3.5, 5.1, 6.3], "RPBE": [0.64, 1.08, 2.6, 4.4, 5.7], "bonds_at_the_saddle": "C–H 1.66 Å", "log10_prefactor": 13.9}, {"step": "CHCHCHCCH* + H* → CHCHCHCHCH*", "times": "1/2", "rev-vdW-DF2": [-0.5, 0.33, 9.7, 10.4, 10.9], "r²SCAN+rVV10": [-0.44, 0.45, 8.4, 9.3, 10.0], "optB88-vdW": [-0.64, 0.27, 10.4, 10.9, 11.3], "RPBE": [-0.82, 0.14, 11.8, 12.1, 12.3], "bonds_at_the_saddle": "C–H 1.64 Å", "log10_prefactor": 13.3}, {"step": "CHCHCHCHCH* → (Cp)*", "times": "1/2", "rev-vdW-DF2": [-0.24, 0.84, 4.6, 6.1, 7.2], "r²SCAN+rVV10": [-0.14, 0.94, 3.5, 5.2, 6.4], "optB88-vdW": [-0.25, 0.84, 4.6, 6.1, 7.2], "RPBE": [-0.38, 0.77, 5.3, 6.7, 7.7], "bonds_at_the_saddle": "C–C 2.30 Å", "log10_prefactor": 13.5}, {"step": "(Cp)* → cyclo[CCHCHCHCH]* + H*", "times": "1/2", "rev-vdW-DF2": [0.32, 1.12, 2.5, 4.3, 5.6], "r²SCAN+rVV10": [0.24, 1.03, 3.4, 5.1, 6.2], "optB88-vdW": [0.4, 1.32, 0.3, 2.5, 4.0], "RPBE": [0.44, 1.47, -1.2, 1.2, 3.0], "bonds_at_the_saddle": "C–H 1.81 Å", "log10_prefactor": 14.1}, {"step": "cyclo[CCHCHCHCH]* → cyclo[CCCHCHCH]* + H*", "times": "1/2", "values": "as above"}, {"step": "cyclo[CCCHCHCH]* → CHCHCCCH*", "times": "1/2", "values": "as above"}, {"step": "CHCHCCCH* → CHCHC* + CHC*", "times": "1/2", "values": "as above"}, {"step": "CHC* + H* → C2H2*", "values": "as above"}, {"step": "C2H2* → C2H2(g)", "values": "as above"}, {"step": "2 H* → H2*", "times": "4", "rev-vdW-DF2": [-0.21, 0.22, 11.6, 12.0, 12.3], "r²SCAN+rVV10": [-0.26, 0.16, 12.2, 12.5, 12.7], "optB88-vdW": [-0.2, 0.26, 11.1, 11.6, 11.9], "RPBE": [-0.21, 0.26, 11.1, 11.6, 11.9], "bonds_at_the_saddle": "H–H 1.97 Å", "log10_prefactor": 13.9}, {"step": "H2* → H2(g)", "times": "4", "rev-vdW-DF2": [0.66, 0.66, 8.5, 9.6, 10.3], "r²SCAN+rVV10": [0.83, 0.83, 6.6, 8.0, 9.0], "optB88-vdW": [0.59, 0.59, 9.2, 10.2, 10.8], "RPBE": [0.44, 0.44, 10.8, 11.5, 11.9], "log10_prefactor": 15.3}]}]}, "competing_reactions": {"fastest_steps_of_each_reactant_and_ligand": {"CoCp(CO)2*": [{"step": "CoCp(CO)2* → Co(cyclo[CCHCHCHCH])(CO)2* + H*", "rev-vdW-DF2": [-0.24, 0.12, 12.7, 12.7, 12.7], "r²SCAN+rVV10": [-0.3, 0.07, 13.0, 13.1, 13.0], "optB88-vdW": [-0.17, 0.24, 11.4, 11.6, 11.8], "RPBE": [-0.13, 0.34, 10.4, 10.8, 11.1], "bonds_at_the_saddle": "C–H 1.51 Å", "log10_prefactor": 13.7}, {"step": "CoCp(CO)2* → CoCp(CO)* + CO*", "values": "as above"}, {"step": "CoCp(CO)2* → Co(CO)2* + (Cp)*", "note": "Its lowest proposed path only rose, with no saddle, so the barrier is a lower bound for that path.", "rev-vdW-DF2": [-0.47, 0.7, 6.1, 7.2, 8.1], "r²SCAN+rVV10": [-0.35, 0.83, 4.7, 6.1, 7.1], "optB88-vdW": [-0.43, 0.66, 6.5, 7.5, 8.3], "RPBE": [-0.38, 0.86, 4.4, 5.9, 6.9], "log10_prefactor": 13.4}, {"step": "CoCp(CO)2* → CoCp(CO)2(g)", "rev-vdW-DF2": [2.22, 2.22, -4.8, -0.8, 2.0], "r²SCAN+rVV10": [2.5, 2.5, -7.7, -3.2, -0.1], "optB88-vdW": [2.27, 2.27, -5.3, -1.2, 1.6], "RPBE": [0.79, 0.79, 10.5, 11.8, 12.7], "log10_prefactor": 18.7}], "SiH4*": [{"step": "SiH4* → SiH3* + H*", "rev-vdW-DF2": [-0.36, 0.09, 12.0, 12.1, 12.2], "r²SCAN+rVV10": [-0.41, 0.17, 11.1, 11.4, 11.6], "optB88-vdW": [-0.27, 0.07, 12.2, 12.3, 12.4], "RPBE": [-0.25, 0.11, 11.7, 11.9, 12.0], "bonds_at_the_saddle": "Si–H 1.93 Å", "log10_prefactor": 12.9}, {"step": "SiH4* → SiH4(g)", "rev-vdW-DF2": [1.07, 1.07, 4.8, 6.7, 8.0], "r²SCAN+rVV10": [1.32, 1.32, 2.1, 4.5, 6.1], "optB88-vdW": [0.95, 0.95, 6.0, 7.7, 8.9], "RPBE": [0.51, 0.51, 10.7, 11.6, 12.1], "log10_prefactor": 16.1}], "(Cp)*": [{"step": "(Cp)* → cyclo[CCHCHCHCH]* + H*", "values": "as above"}, {"step": "(Cp)* → CHCHCHCHCH*", "rev-vdW-DF2": [0.24, 1.07, 2.2, 4.1, 5.4], "r²SCAN+rVV10": [0.14, 1.08, 2.1, 4.0, 5.4], "optB88-vdW": [0.25, 1.09, 2.0, 3.9, 5.3], "RPBE": [0.38, 1.15, 1.4, 3.4, 4.8], "bonds_at_the_saddle": "C–C 2.30 Å", "log10_prefactor": 13.5}], "CO*": [{"step": "CO* → CO(g)", "values": "as above"}, {"step": "CO* → C* + O*", "rev-vdW-DF2": [1.45, 2.74, -16.5, -11.6, -8.1], "r²SCAN+rVV10": [1.52, 2.84, -17.6, -12.5, -8.9], "optB88-vdW": [1.36, 2.79, -17.1, -12.0, -8.5], "RPBE": [2.04, 3.03, -19.7, -14.2, -10.3], "bonds_at_the_saddle": "C–O 1.86 Å", "log10_prefactor": 12.5}]}, "the_precursor_alone": {"about": "One dose and purge of the precursor on the clean face at 400 °C, in rev-vdW-DF2's simulation.", "gases_given_off_less_taken_up_per_nm2": {"CO(g)": 8.4, "CoCp(CO)2(g)": -4.2, "H2(g)": 3.5, "C2H2(g)": 2.4}, "left_on_each_nm2": {"CHCHC*": 3.2, "C2*": 1.1, "cyclo[CCCHCHCH]*": 0.4, "CHCHCCCH*": 0.35, "CHCHCHC*": 0.14}, "one_of_its_routes": "CoSi(s) + CoCp(CO)2(g) → Co2Si(s) + C2H2(g) + CHCHC* + 2 CO(g) + 1/2 H2(g)", "steps": [{"step": "CoCp(CO)2(g) → CoCp(CO)2*", "values": "as above"}, {"step": "CoCp(CO)2* → CoCp(CO)* + CO*", "values": "as above"}, {"step": "CoCp(CO)* → Co(Cp)* + CO*", "values": "as above"}, {"step": "Co(Cp)* → Co(cyclo[CCHCHCHCH])* + H*", "values": "as above"}, {"step": "Co(cyclo[CCHCHCHCH])* → Co* + cyclo[CCHCHCHCH]*", "values": "as above"}, {"step": "cyclo[CCHCHCHCH]* → cyclo[CCCHCHCH]* + H*", "values": "as above"}, {"step": "cyclo[CCCHCHCH]* → CHCHCCCH*", "values": "as above"}, {"step": "CHCHCCCH* → CHCHC* + CHC*", "values": "as above"}, {"step": "CHC* + H* → C2H2*", "values": "as above"}, {"step": "C2H2* → C2H2(g)", "values": "as above"}, {"step": "CO* → CO(g)", "times": "2", "values": "as above"}, {"step": "2 H* → H2*", "times": "1/2", "values": "as above"}, {"step": "H2* → H2(g)", "times": "1/2", "values": "as above"}, {"step": "Co* → Co(s)", "values": "as above"}, {"step": "2 CoSi(s) → Co2Si(s) + Si*", "reaction_energy_eV": {"rev-vdW-DF2": 0.94, "r²SCAN+rVV10": 0.9, "optB88-vdW": 0.84, "RPBE": 0.96}}, {"step": "Co(s) + Si* → CoSi(s)", "reaction_energy_eV": {"rev-vdW-DF2": -1.09, "r²SCAN+rVV10": -0.94, "optB88-vdW": -1.0, "RPBE": -1.05}}]}, "by_thermodynamics": {"about": "Each reactant's most favourable overall reaction by itself or with the film, whatever its rate, among the calculated solids and this network's gases, by rev-vdW-DF2's free energy at 300 °C.", "CoCp(CO)2": {"reaction": "3 CoSi(s) + CoCp(CO)2(g) → 2 Co2Si(s) + SiO2(s) + 23/4 C(s) + 5/4 CH4(g)", "electronic energy, and free energy at 200, 300 and 400 °C with each gas at 1 bar, in eV": {"rev-vdW-DF2": [-7.04, -6.59, -6.5, -6.4], "r²SCAN+rVV10": [-7.79, -7.34, -7.25, -7.15], "optB88-vdW": [-7.5, -7.05, -6.96, -6.86], "RPBE": [-5.27, -4.82, -4.73, -4.63]}, "agreement": "The functionals agree on the sign at 300 °C, where they differ by up to 2.52 eV, or 40% of its mean size."}, "SiH4": {"reaction": "CoSi(s) + SiH4(g) → CoSi2(s) + 2 H2(g)", "electronic energy, and free energy at 200, 300 and 400 °C with each gas at 1 bar, in eV": {"rev-vdW-DF2": [-0.4, -0.92, -1.02, -1.12], "r²SCAN+rVV10": [-0.43, -0.95, -1.04, -1.14], "optB88-vdW": [-0.32, -0.84, -0.93, -1.04], "RPBE": [-0.15, -0.67, -0.77, -0.87]}, "agreement": "The functionals agree on the sign at 300 °C, where they differ by up to 0.27 eV, or 29% of its mean size."}}, "decomposition_in_the_gas": {"method": "Single points in Gaussian bases in our DFT code, on PBE0-D3(BJ) structures, for the single steps that a search with the learned potential OrbMol-v2 found likeliest. Saddles have transition-state theory's rates, and bonds that break without one a ceiling, from rejoining at every collision. The rates are for 10 Pa of the vapour in 100 Pa of N2, and are forward ones alone, so less is lost where the products rejoin. Surfaces, chains and routes of several steps aren't counted, and can be far faster. Against 5 measured rates of silanes' and aluminium alkyls' eliminations at high pressure, the rates were off by a mean factor of 18.1 in ωB97M-V, 19.8 in PBE0-D3(BJ) and 86.0 in r²SCAN-D4. As free-energy barriers, in ωB97M-V, 8 differences between them of over 0.2 eV (0.68 on average) were 29% off, and 100% had the right sign. So ωB97M-V missed our pass mark (tenfold, with differences under 50% off and 85% right in sign). No transition metal's rate was checked, nor the slowing at low pressure. These rates aren't in the simulation.", "CoCp(CO)2": {"fastest_at_400_°C": "CoCp(CO)2 → CoCp(CO) + CO", "doubts": ["Some of these results are doubtful; see the notes after them."], "log10 of a ceiling on the calculated channels' forward rate per second at 200, 300 and 400 °C": {"ωB97M-V": [4.1, 5.4, 6.0], "PBE0-D3(BJ)": [2.8, 4.5, 5.5], "r²SCAN-D4": [-2.6, 1.0, 3.4], "ωB97M(2)": [-14.5, -8.8, -4.8], "CCSD(T)": [-1.1, 2.2, 4.2]}, "notes_on_the_results": {"doubts": ["The fastest channel, CoCp(CO)2 → CoCp(CO) + CO, needs a change of spin, so its real rate may be lower by many powers of ten.", "ωB97M-V's energy of CoCp(CO)2 → CoCp(CO) + CO is 66 kJ/mol below CCSD(T)'s 187 (both electronic), so the main value is unsure.", "The energy of CoCp(CO)2 → CoCp(CO) + CO by ωB97M(2) lies 108 kJ/mol outside the other functionals' 121 to 201 (all electronic). Either side may be wrong."]}}, "SiH4": {"fastest_at_400_°C": "SiH4 → SiH2 + H2", "doubts": ["This molecule is one of the check's. At 837 °C and high pressure, ωB97M-V's rate for single molecules is 7.4 times too slow."], "log10 of the calculated channels' forward rate per second at 200, 300 and 400 °C": {"ωB97M-V": [-13.9, -9.4, -6.3], "PBE0-D3(BJ)": [-14.8, -10.2, -6.9], "r²SCAN-D4": [-15.2, -10.5, -7.2], "ωB97M(2)": [-14.9, -10.2, -7.0], "CCSD(T)": [-14.4, -9.8, -6.7]}}}}, "simulated_growth": {"about": "Simulated every 25 °C. Growth is the metal's atoms a nm² in the last cycle, and counts from 0.15. It's unlimited, as in chemical vapour deposition, if it's over 30 or if a dose of the precursor by itself still deposits over a quarter as much after 200 to 1,900 s of it, on the shared steps, which lack any traps or routes that this cycle's add. That deposit may then still be changing, by tenfold or more. What one reactant deposits otherwise is named at about that share, and etching is a net loss of the metal. Such rates assume an endless supply of gas. Self-limited growth needn't be saturated, since the cycle may clear the residues that stop a reactant by itself. A window is where growth is self-limited, the metal's share of the deposit is within 9 at.% of the film's, the precursor doesn't go on depositing with its residues, and no foreign solid is named. One is named only if it's favoured at the end of every dose (in unlimited growth, of the precursor's), among the elements and the incomplete set of compounds, nearly all binary, that were calculated. The face also has to hold over one atom a nm² of each of its foreign elements, even if only in whole ligands, so a solid may be favoured within a window too. Of several, the one that gains most for each of its atoms is named, though another may be more stable. All four functionals put every checked deposition from a halide, a carbonyl or RuO4 too far uphill, by about half of its enthalpy's mean size, so a lack of growth, or etching, may be false even where they agree.", "doubt": "Any metal from the precursor by itself grows at this compound face's rates, though it would soon cover the face, so such growth may be false. The precursor's carbon has no sink in the model's main runs, so any that stays shuts the face, and limits the growth by assumption. A lack of deposition by the precursor alone, or a window's upper end, is therefore no sign that it's stable. In the other limit, if its carbon can also become graphite with no barrier, which may be too easy, the precursor alone first goes on depositing at 425 °C in rev-vdW-DF2. Only bare C atoms and chains become graphite, so any other fragments can jam the face, and delay that by over 100 K.", "rev-vdW-DF2": {"outcomes": {"50 °C": "no growth of CoSi, with solid SiO2 favoured", "75 to 200 °C": "no growth of CoSi, with solid SiC favoured", "225 to 375 °C": "no growth of CoSi, with solid C favoured", "400 to 450 °C": "self-limited growth, off the film's composition, with solid SiC favoured", "475 to 650 °C": "self-limited growth, off the film's composition, with solid C favoured"}, "°C": [100, 150, 200, 250, 300, 350, 400], "Co in a cycle": [0, 0, 0, 0, 0.011, 0, 0.17], "Si in a cycle": [0, 0, 0, 0, 0.021, 0, 0.35], "Co from the precursor alone, with no sink for its carbon": [0, 0, 0, 0, 0.023, 0, 0], "Co from the precursor alone, if its residues can form solids, and its carbon graphite, with no barrier": [0, 0, 0, 0, 0.025, 0, 0.0055], "still_changing_in_the_last_cycle": "300 °C", "earlier_cycles_that_did_grow_where_the_last_doesn't,_if_ten_or_more": {"325 °C": 10}, "C left in broken ligands by its first dose": [12, 9.6, 15, 18, 18, 17, 16], "at_375_°C_where_the_cycles_give_no_growth": {"left_on_each_nm2": {"Si*": 15, "CHCHC*": 3.9, "CHCHCHC*": 1.2}, "most_limiting_step": "CHCHC* → CHC* + CH*, in the dose and purge of SiH4. Its barrier on the bare face is 1.80 eV. Made ten times faster both ways, it raises the growth a few cycles later from 0.0031 to 0.039, the most of 19 tried that pile up no residue. Over the last 20 of 200 more cycles the mean growth is 0.099 with that haste, and 0.003 without."}}, "r²SCAN+rVV10": {"outcomes": {"50 °C": "no growth of CoSi", "75 °C": "no growth of CoSi, with solid SiO2 favoured", "100 °C": "no growth of CoSi", "125 to 525 °C": "no growth of CoSi, with solid SiC favoured", "550 to 650 °C": "self-limited growth, off the film's composition, with solid SiC favoured"}, "°C": [100, 150, 200, 250, 300, 350, 400], "Co in a cycle": [0, 0, 0, 0, 0, 0.01, 0], "Si in a cycle": [0, 0, 0, 0, 0, 0.02, 0.0063], "Co from the precursor alone, with no sink for its carbon": [0, 0, 0, 0, 0, 0, 0.021], "Co from the precursor alone, if its residues can form solids, and its carbon graphite, with no barrier": [0, 0, 0, 0, 0, 0, 0.022], "still_changing_in_the_last_cycle": "375 to 400 °C", "C left in broken ligands by its first dose": [9.1, 12, 12, 14, 17, 17, 17], "at_400_°C_where_the_cycles_give_no_growth": {"left_on_each_nm2": {"Si*": 15, "CHCHC*": 3.0, "CHCHCHC*": 1.8}, "most_limiting_step": "CHCHC* → CHC* + CH*, in the dose and purge of SiH4. Its barrier on the bare face is 1.83 eV. Made ten times faster both ways, it raises the growth a few cycles later from 0.0025 to 0.0055, the most of 19 tried that pile up no residue. Over the last 20 of 200 more cycles the mean growth is 0.029 with that haste, and 0.0017 without."}}, "optB88-vdW": {"outcomes": {"50 °C": "no growth of CoSi", "75 to 225 °C": "no growth of CoSi, with solid SiC favoured", "250 to 350 °C": "no growth of CoSi, with solid C favoured", "375 to 400 °C": "self-limited growth, off the film's composition, with solid SiC favoured", "425 to 450 °C": "self-limited growth, off the film's composition, with solid C favoured", "475 to 575 °C": "self-limited growth, off the film's composition, with solid C favoured; the precursor by itself deposits more if its residues can form Co3C (which is unstable to its elements at 300 °C, and so stands for an impure film)", "600 to 650 °C": "self-limited growth, off the film's composition, with solid C favoured; a dose converts or removes nearly all of the main solid within reach, so the amounts may depend on that assumed depth; the precursor by itself deposits more if its residues can form Co3C (which is unstable to its elements at 300 °C, and so stands for an impure film)"}, "°C": [100, 150, 200, 250, 300, 350, 400], "Co in a cycle": [0, 0, 0, 0.011, 0, 0, 1.0], "Si in a cycle": [0, 0, 0, 0.021, 0, 0, 2.0], "Co from the precursor alone, with no sink for its carbon": [0, 0, 0, 0, 0.0051, 0, 0], "Co from the precursor alone, if its residues can form solids, and its carbon graphite, with no barrier": [0, 0, 0, 0, 0.0084, 0, 5.1], "still_changing_in_the_last_cycle": "275 °C", "earlier_cycles_that_did_grow_where_the_last_doesn't,_if_ten_or_more": {"300 °C": 10}, "C left in broken ligands by its first dose": [11, 7.9, 14, 17, 17, 16, 16], "at_350_°C_where_the_cycles_give_no_growth": {"left_on_each_nm2": {"Si*": 15, "CHCHC*": 3.9, "CHCHCHC*": 0.97, "cyclo[CCCHCHCH]*": 0.14}, "most_limiting_step": "CHCHC* → CHC* + CH*, in the dose and purge of SiH4. Its barrier on the bare face is 1.74 eV. Made ten times faster both ways, it raises the growth a few cycles later from 0.0011 to 0.035, the most of 15 tried that pile up no residue. Over the last 20 of 200 more cycles the mean growth is 0.005 with that haste, and 0.0011 without."}}, "RPBE": {"outcomes": {"50 °C": "no growth of CoSi", "75 °C": "no growth of CoSi, with solid SiC favoured", "100 to 300 °C": "no growth of CoSi, with solid C favoured", "325 to 400 °C": "self-limited growth, off the film's composition, with solid C favoured", "425 to 650 °C": "self-limited growth, off the film's composition"}, "°C": [100, 150, 200, 250, 300, 350, 400], "Co in a cycle": [0, 0, 0, 0, 0.071, 1.2, 3.0], "Si in a cycle": [0.006, 0, 0, 0.0052, 0.14, 2.3, 6.0], "Co from the precursor alone, with no sink for its carbon": [0.0062, 0, 0, 0.0054, 0.0059, 0.0053, 0.01], "Co from the precursor alone, if its residues can form solids, and its carbon graphite, with no barrier": [0.0062, 0, 0.0094, 0.024, 0, 2.9, 16], "still_changing_in_the_last_cycle": "125 °C", "C left in broken ligands by its first dose": [7.3, 6.8, 11, 12, 13, 13, 10], "at_300_°C_where_the_cycles_give_no_growth": {"left_on_each_nm2": {"Si*": 14, "CHCHCCCH*": 1.2, "CHCHC*": 0.94, "cyclo[CCCHCHCH]*": 0.64}, "most_limiting_step": "CHC* + H* → C2H2*, in the dose and purge of SiH4. Its barrier on the bare face is 0.52 eV. Made ten times faster both ways, it raises the growth a few cycles later from 0.071 to 0.23, the most of 22 tried that pile up no residue. Over the last 20 of 200 more cycles the mean growth is 0.23 with that haste, and 0.071 without."}}, "rev-vdW-DF2, if every adsorbate crowds every other": {"50 to 75 °C": "no growth of CoSi", "100 to 275 °C": "no growth of CoSi, with solid C favoured", "300 to 325 °C": "no growth of CoSi, with solid SiC favoured", "350 to 425 °C": "no growth of CoSi, with solid C favoured", "450 °C": "no growth of CoSi", "475 to 650 °C": "no growth of CoSi; the precursor by itself deposits more if its residues can form Co3C (which is unstable to its elements at 300 °C, and so stands for an impure film)"}}, "one_simulated_cycle": {"about": "Cycle 100 of rev-vdW-DF2's simulation at 400 °C, on each nm². Only the largest amounts are given.", "doses": [{"dose": "CoCp(CO)2", "gases_given_off_less_taken_up": {"CO(g)": 0.35, "C2H2(g)": 0.23, "CoCp(CO)2(g)": -0.17, "H2(g)": 0.0072}, "left_after_its_purge": {"Si*": 15, "CHCHCHC*": 2.2, "C2*": 1.7, "CHCHC*": 0.89, "cyclo[CCCHCHCH]*": 0.096, "CHCHCCCH*": 0.082}, "change_in_solids": {"CoSi2(s)": 0.17}}, {"dose": "SiH4", "gases_given_off_less_taken_up": {"H2(g)": 0.69, "SiH4(g)": -0.35, "C2H2(g)": 0.2}, "left_after_its_purge": {"Si*": 15, "CHCHCHC*": 2.2, "C2*": 1.8, "CHCHC*": 0.76, "cyclo[CCCHCHCH]*": 0.063, "CHCHCCCH*": 0.054}, "change_in_solids": {}}]}, "simulated_window_up_to_400_°C": {"rev-vdW-DF2": "none", "r²SCAN+rVV10": "none", "optB88-vdW": "none", "RPBE": "none", "agreement": "No functional has one.", "rev-vdW-DF2, if every adsorbate crowds every other": "none", "self-limited growth, without the window's other conditions": {"rev-vdW-DF2": "400 °C", "r²SCAN+rVV10": "none", "optB88-vdW": "375 to 400 °C", "RPBE": "325 to 400 °C"}}}